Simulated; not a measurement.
{"formula": "GaAlAs2", "space_group": "P-4m2", "property": "a dopant's or impurity's charge states, levels and formation energy", "of": {"defect": "Sn on Ga's site"}, "series": ["Guests on Ga's site in GaAlAs2 (P-4m2)", "Sn on Ga's site in different crystals"], "results": {"r²SCAN": {"method": {"name": "r²SCAN supercell at one k-point, searched from several starting structures in PBEsol, corrected for its size, and set against HSE06's band edges", "program": "VASP 6.6.1 for the supercells and the alignment of the band edges, and our DFT code for the host's permittivities, gap in HSE06 and competing phases, with our own scripts for the search, the relaxations and the size correction", "known_error": "As it's run here, 16 levels of single donors were 0.12 eV from measured ones on average, or 39% of their mean depth. It gave no value for 4 more, which may be the harder ones. The tests of the method as it's run here weren't blind: the calculation, and our rules for which values count, were refined after results on those cases had been seen, though nothing was fitted to them. With earlier builds and no larger supercell, a blind test missed our pass mark on 20 donors, whose depths were 0.15 eV from measured ones on average (75% of the mean depth). Formation energies were checked only for 8 interstitial 3d metals in Si, and were 0.43 eV (16%) from measured ones on average, and mostly too low.", "formation_energies": "They are VASP's, all shifted by under 0.01 eV, which is our DFT code's difference from it on single points at a charge of +1, each with its own elements. That is because VASP's PAW files here are lighter."}, "values": {"host_band_gap_in_HSE06_eV": 1.85, "stable_charges": [1, 0], "further_charges_may_be_stable": true, "transition_levels": [{"charges": "+1/0", "above_valence_band_eV": null, "below_conduction_band_eV": null}], "formation_energy_with_fermi_level_at_valence_band_top_eV": {"+1": -0.65, "0": null, "-1": 3.13}, "formation_energy_with_fermi_level_in_mid_gap_eV": 0.28, "growth_for_these_energies": {"favours_the_defect": "most", "chemical_potentials_from_elements_at_0_K_eV": {"Sn": -0.14, "Ga": -0.9}, "in_equilibrium_with": ["solid SnAs (structure by analogy)", "solid GaAs from the Materials Project"]}, "unpaired_electrons": {"+1": 0, "0": 1}}, "bader_charges": {"method": "Bader's partition of r²SCAN's density in our DFT code, on VASP's structures and spins, in units of e. They are usually much smaller than formal charges.", "by_the_cell's_charge": {"+1": {"guest": 0.87, "atom_that_it_replaces": 0.79, "nearest_neighbours": [{"element": "As", "count": 4, "mean_charge": -1.35, "in_the_perfect_crystal": -1.45}]}}}, "second_code": {"method": "Our DFT code repeated the stable states in r²SCAN as single points on VASP's structures and spins, with its own PAW files and its own energies of the elements. It then searched each for a lower electronic state, with the spin free and the atoms held. The structures, the band edges, any change in a larger supercell and any hydrogen-like estimate are taken from the first calculation, so those aren't checked. For a localised carrier only the closed shell at its structure was repeated, since its energy is taken from that.", "formation_energy_from_the_elements_in_mid_gap": {"VASP_eV": 1.03, "dft_eV": 1.03, "difference_as_percent": -0.1}, "search_by_charge": {"+1": "It found no state more than 0.05 eV lower."}}}, "HSE06": {"method": {"name": "HSE06 supercell at one k-point, with the atoms relaxed from where r²SCAN left them after a search in PBEsol, and corrected for its size", "program": "Our DFT code, after the semilocal runs in VASP 6.6.1, with our own scripts for the search, the relaxations and the size correction", "known_error": "As it's run here, 19 levels of single donors were 0.10 eV from measured ones on average, or 32% of their mean depth. It gave no value for 1 more, which may be the harder ones. The tests of the method as it's run here weren't blind: the calculation, and our rules for which values count, were refined after results on those cases had been seen, though nothing was fitted to them. With an earlier build of VASP, no larger supercell and the atoms held, a blind test missed our pass mark on 20 donors, whose depths were 0.13 eV from measured ones on average (59% of the mean depth)."}, "values": {"host_band_gap_eV": 1.85, "stable_charges": [1, 0], "further_charges_may_be_stable": true, "transition_levels": [{"charges": "+1/0", "rests_on": "a hydrogen-like model with r²SCAN's band mass", "above_valence_band_eV": 1.83, "below_conduction_band_eV": 0.02, "kind": "shallow donor"}]}}, "DD-RSH-CAM": {"method": {"name": "DD-RSH-CAM supercell at one k-point, with the atoms relaxed from where r²SCAN left them after a search in PBEsol, and corrected for its size", "program": "Our DFT code, after the semilocal runs in VASP 6.6.1, with our own scripts for the search, the relaxations and the size correction", "known_error": "As it's run here, 20 levels of single donors were 0.15 eV from measured ones on average, or 50% of their mean depth, and mostly too deep. The tests of the method as it's run here weren't blind: the calculation, and our rules for which values count, were refined after results on those cases had been seen, though nothing was fitted to them. With an earlier build of VASP, no larger supercell and the atoms held, a blind test missed our pass mark on 17 donors, whose depths were 0.19 eV from measured ones on average (79% of the mean depth)."}, "values": {"host_band_gap_eV": 2.01, "stable_charges": [1, 0, -1], "further_charges_may_be_stable": true, "transition_levels": [{"charges": "+1/0", "above_valence_band_eV": 1.92, "below_conduction_band_eV": 0.1}, {"charges": "0/-1", "above_valence_band_eV": 2.0, "below_conduction_band_eV": 0.01}]}}}, "agreement": "The functionals r²SCAN, HSE06 and DD-RSH-CAM agree that this defect can turn positive (a donor level), but not on whether it can also turn negative (an acceptor level): in r²SCAN and HSE06 it is stable at a charge of +1 and 0; in DD-RSH-CAM at +1, 0 and −1. A level counts here however deep it is, and needn't dope the crystal. Further charges may be stable in each. The one level that can be compared is (+1/0): HSE06 and DD-RSH-CAM put it 99% and 96% of the way up their gaps, and differ by 3% of the gap. In HSE06 it is taken as shallow, with a hydrogen-like model's depth. Levels that aren't settled in r²SCAN are left out of this comparison, and may differ more. These results aren't independent: the hybrids start from r²SCAN's structures and spins, or from each other's, and try no other charge, and r²SCAN takes HSE06's band edges.", "formation_energy_from_the_elements_in_mid_gap": {"about": "The guest comes from its element at 0 K, and any atom that it replaces returns to its own, so no compound limits their chemical potentials. The Fermi level is in the middle of HSE06's gap, and each method has its own lowest charge there. The elements have r²SCAN's structures and magnetic orders in each method, but for weak moments and moves worth under 0.05 eV, and any change that r²SCAN found in a larger supercell is added in each. Unless it's noted otherwise, the r²SCAN and rev-vdW-DF2 values are VASP's, shifted by our DFT code's difference from it on single points in r²SCAN. The HSE06 value comes from the same code and supercells as its levels, with no dispersion forces. The rev-vdW-DF2 value comes from single points in VASP on r²SCAN's structures and spins, at each charge within 0.5 eV of the lowest in r²SCAN. HSE06's and rev-vdW-DF2's formation energies haven't been checked against measurements.", "r²SCAN": {"program": "VASP, shifted towards our DFT code", "charge": 1, "energy_eV": 1.03}, "HSE06": {"program": "our DFT code", "charge": 1, "energy_eV": 1.03, "by_charge_with_fermi_level_at_valence_band_top_eV": {"+1": 0.11}}, "rev-vdW-DF2": {"program": "VASP, shifted towards our DFT code", "charge": 1, "energy_eV": 0.98}, "agreement": {"on_the_sign": "they agree", "spread_eV": 0.05, "spread_as_percent_of_the_mean_size": 5}}, "explaining_quantities": {"about": "These are for the first supercell, and the charges that came out stable, except those whose energy is only an estimate. Each functional relaxes from the last one's structure, and stops once it's predicted to gain under 8 meV more (16 in r²SCAN, after its first step), so distances may be a few hundredths of an Å off its own minimum, or still the last one's. One k-point can split bonds that should be equal, by as much as 6% for a soft centre in a narrow gap, and so a splitting of that size doesn't show a real distortion. A guest's move off its site may be false too. Orbitals are Kohn–Sham ones at the supercell's one k-point, which misses the band edges, and count from that functional's own valence-band top with no correction for the cell's charge, so they aren't transition levels. The nearest atoms needn't all be bonded.", "host_band_edges_on_r²SCAN's_structure_with_the_mean_potentials_aligned": {"r²SCAN": {"valence_band_top_eV": 0.0, "conduction_band_bottom_eV": 1.45}, "HSE06": {"valence_band_top_eV": -0.2, "conduction_band_bottom_eV": 1.65}}, "host_static_permittivity_in_r²SCAN_principal_values": [11.8, 11.8, 11.8], "r²SCAN": {"moments_and_shares": "within VASP's atomic spheres", "nearest_atoms_of_the_replaced_atom_Å": {"As": [2.46, 2.46, 2.46, 2.46]}, "by_charge": {"+1": {"no_atom_moved_in_this_functional": true, "nearest_atoms_Å": {"As": [2.6, 2.6, 2.6, 2.61]}, "guest_off_its_site_Å": 0.0, "largest_move_of_a_host_atom_Å": 0.15, "the_cell's_moment_μB": 0, "highest_filled_orbital": {"eV": -0.21, "percent_on_the_guest": 1}, "lowest_empty_orbital": {"eV": 1.83, "percent_on_the_guest": 25}}, "0": {"is_settled": false, "nearest_atoms_Å": {"As": [2.66, 2.66, 2.67, 2.67]}, "guest_off_its_site_Å": 0.1, "largest_move_of_a_host_atom_Å": 0.24, "percent_of_the_trapped_carrier_on_the_guest": 28}}}, "HSE06": {"moments_and_shares": "Hirshfeld's and Voronoi's, in our DFT code", "nearest_atoms_of_the_replaced_atom_Å": {"As": [2.46, 2.46, 2.46, 2.46]}, "by_charge": {"+1": {"nearest_atoms_Å": {"As": [2.58, 2.58, 2.59, 2.59]}, "guest_off_its_site_Å": 0.0, "largest_move_of_a_host_atom_Å": 0.13, "the_cell's_moment_μB": 0, "highest_filled_orbital": {"eV": -0.25, "percent_on_the_guest": 1}, "lowest_empty_orbital": {"eV": 2.26, "percent_on_the_guest": 11}}}}, "DD-RSH-CAM": {"moments_and_shares": "Hirshfeld's and Voronoi's, in our DFT code", "nearest_atoms_of_the_replaced_atom_Å": {"As": [2.46, 2.46, 2.47, 2.47]}, "by_charge": {"+1": {"nearest_atoms_Å": {"As": [2.58, 2.58, 2.58, 2.59]}, "guest_off_its_site_Å": 0.01, "largest_move_of_a_host_atom_Å": 0.12, "the_cell's_moment_μB": 0, "highest_filled_orbital": {"eV": -0.24, "percent_on_the_guest": 1}, "lowest_empty_orbital": {"eV": 2.35, "percent_on_the_guest": 10}}, "0": {"nearest_atoms_Å": {"As": [2.64, 2.64, 2.65, 2.65]}, "guest_off_its_site_Å": 0.15, "largest_move_of_a_host_atom_Å": 0.24, "the_cell's_moment_μB": 1, "moment_on_the_guest_μB": 0.14, "highest_filled_orbital": {"eV": 1.7, "percent_on_the_guest": 14}, "lowest_empty_orbital": {"eV": 2.31, "percent_on_the_guest": 11}}, "-1": {"nearest_atoms_Å": {"As": [2.63, 2.65, 2.65, 3.18], "Al": [3.19, 3.23], "Ga": [3.28]}, "guest_off_its_site_Å": 1.03, "largest_move_of_a_host_atom_Å": 0.35, "the_cell's_moment_μB": 0, "highest_filled_orbital": {"eV": 0.99, "percent_on_the_guest": 21}, "lowest_empty_orbital": {"eV": 2.56, "percent_on_the_guest": 5}}}}}, "structure": {"host": {"relaxed_in": "r²SCAN", "relaxed_by": "our DFT code", "cell": {"a": 4.014, "c": 5.669}, "sites": [["Ga", "1a", 0, 0, 0], ["Al", "1c", 0.5, 0.5, 0.5], ["As", "2g", 0, 0.5, 0.2507]], "starting_structure": "an ordered model of a disordered alloy, made by putting other elements into a structure from the Materials Project or the Crystallography Open Database and relaxing it with the learned potential PET-OMat"}, "defect_in_r²SCAN": {"supercell_vectors_Å": [[-4.014, -8.028, -5.669], [4.014, -8.028, 5.669], [-8.028, 4.014, 5.669]], "the_16_nearest_atoms_from_the_guest_by_charge_Å": {"+1": [["As", 0.0, 2.11, 1.51], ["As", 0.0, -2.12, 1.51], ["As", 2.13, 0.0, -1.5], ["As", -2.13, 0.0, -1.5], ["Al", 2.0, -2.04, -2.86], ["Ga", 0.0, 4.05, -0.02], ["Al", -2.01, -2.04, -2.86], ["Al", 2.01, 2.05, -2.86], ["Ga", 0.0, -4.05, -0.01], ["Al", -2.01, 2.05, -2.86], ["Ga", 4.06, 0.0, 0.04], ["Al", -2.05, 2.0, 2.87], ["Al", 2.05, -2.0, 2.88], ["Al", -2.05, -2.01, 2.87], ["Al", 2.05, 2.01, 2.88], ["Ga", -4.07, -0.01, 0.02]], "0, not settled": [["As", -0.1, -2.19, 1.51], ["As", -2.16, 0.0, -1.55], ["As", -0.1, 2.21, 1.5], ["As", 2.11, 0.0, -1.63], ["Ga", 3.98, 0.02, -0.03], ["Al", 1.95, -2.03, 2.82], ["Al", 1.95, 2.04, 2.82], ["Ga", -0.08, -4.05, -0.04], ["Ga", -0.09, 4.06, -0.06], ["Al", 1.95, -2.04, -2.93], ["Al", 1.95, 2.04, -2.94], ["Al", -2.12, 2.04, 2.83], ["Al", -2.13, -2.04, 2.83], ["Ga", -4.1, -0.01, -0.05], ["Al", -2.09, 2.02, -2.91], ["Al", -2.09, -2.03, -2.9]]}}}, "notes": {"on all the methods": ["Charges from +1 to −1 were calculated, in a supercell of 48 atoms whose images lie 10.6 Å apart. There, at one mean-value k-point, away from Γ, VASP relaxed 33 defect structures with PBEsol, and then, with r²SCAN, the best at each charge that the defect held. A relaxation stops, often at its first step in the second functional, once it is predicted to gain under 4 meV more in the first or 8 meV in the second (16 after its first step), and that gain is counted. One that runs out of steps may have up to 50 meV left. The size correction (after Kumagai and Oba) uses a static permittivity of 11.8. Of the structures in PBEsol, 20 began from random distortions, at charges of +1, 0 and −1. Where PBEsol left other forms near the best there, the lowest few were relaxed in r²SCAN too. Last, two in PBEsol began from the best structure of a nearby charge. That stage found no clearly lower state that is counted.", "Only the nearest neighbours are listed, so longer bonds may be left out.", "Every value leaves out spin–orbit coupling, which in r²SCAN narrows the host's gap by 0.10 eV (7%).", "The host was relaxed with its symmetry kept. On a coarser k-mesh that both codes took, VASP's gap with the supercell's PAW files differs from our DFT code's in HSE06 by −0.003 eV (−0.2%), and in DD-RSH-CAM by −0.003 eV (−0.2%).", "DD-RSH-CAM's share of exact exchange comes from the electronic permittivity in r²SCAN, and wasn't made self-consistent. Fitted to the screening in the random-phase approximation on r²SCAN's bands, its inverse range is 1.20 Å⁻¹.", "The search can still miss a lower structure. In 91 settled defects of a random sample, twelve further random starting structures at each charge that they held lowered the least energy at some Fermi level by over 0.1 eV in 11, in r²SCAN's first supercell. The median of those falls was 0.4 eV (17% of the gap), and the largest 1.9 eV. Counting unstable charges too, 27 of 424 states fell by over 0.1 eV. This record's values include no such further random structures.", "These energies are the first supercell's alone, at one k-point. ", "To scale any error here, 0.1 eV is 5.4% of this crystal's gap in HSE06. The tests and other runs of ours that the methods' notes cite mostly used earlier builds of the programs."], "on r²SCAN": ["Aligned by the mean electrostatic potential, HSE06's valence-band top lies 0.20 eV below r²SCAN's, and its conduction-band bottom 0.19 eV above r²SCAN's, whose gap is 1.45 eV with the supercell's settings. Unless it is said below, a deep level stays put while those edges move, so its depth changes by that edge's shift.", "With r²SCAN, VASP also ran the states that are stable or nearly so in a larger supercell, of 96 atoms whose images lie 13.9 Å apart, but at a charge of 0, a carrier that was held in the first cell didn't stay localised there by our test, which can be too strict. So they all keep the first cell's energies, of which that state's is less sure than usual. In the larger cell the trapped electron spread out. So it isn't settled that the electron traps itself, and its trapped structure may come from the first cell's small size.", "It isn't known whether the defect can turn negative.", "At a charge of +1, it has 4 As at 2.60 Å, where Ga had 4 As at 2.46 Å. At a charge of 0 the defect has the localised electron. 28% of its orbital is on one Sn, with 37% in all on three As nearby. The Sn's 4 bonds to As, of 2.60 Å, lengthen by 0.06 Å.", "At a charge of −1 it or the atoms near it can rearrange, but the best such structure that was found misses being stable by 0.15 eV where it comes nearest: it has 4 As at 2.64 to 3.22 Å and 1 Al at 3.21 Å, where Ga had 4 As at 2.46 Å, and lies 1.0 Å off the site.", "These energies put the crystal 4 meV per atom above its competing phases of other formulas, which is within the functional's error, so it is taken as level with them, which narrows the chemical potentials' range or fixes them.", "These further numbers aren't settled. The distortion that traps the electron costs 0.20 eV, so that its light would peak at 1.58 eV.", "At a charge of 0 the electron is loosely trapped. In our tests such ones came out up to 1.1 eV deeper than in HSE06, so that charge's energy and levels aren't settled.", "These numbers aren't settled, and are only for information. With the Fermi level at the valence-band top, the formation energy came out at 1.13 eV at a charge of 0. A localised carrier's energy is from an orbital of the distorted cell without it, and moves with its band edge from r²SCAN to HSE06. Counted from the valence-band top, the runs put the level (+1/0) at 1.78 eV.", "With the Fermi level less than 0.65 eV above the valence-band top its energy is below zero, so it would form until it had pushed the Fermi level back.", "The chemical potentials rest on energies at 0 K in r²SCAN, by our DFT code, of the elements, the host and any competing phases, each relaxed within its symmetry and searched for lower magnetic states in small cells. Those phases were picked from lists of known and predicted crystals by earlier calculations and learned potentials' estimates, so one may have been missed. Unmeasured cells that seem to be only the host with a little of the guest weren't counted.", "The formation energy depends only on the difference between the two chemical potentials, and other pairs may give the same."], "on HSE06": ["Our DFT code then relaxed the perfect cell and four of the defect's structures in HSE06, on the same lattice. The perfect cell's atoms hardly moved. The valence-band top and the gap of 1.85 eV are HSE06's by our DFT code for the crystal's own cell, whose atoms were relaxed likewise, but on a k-mesh and with its symmetry kept. That hardly changed the gap.", "At each structure's end our DFT code searched for a lower electronic state, with the net spin free. The atoms were held in that search, so it can miss a state that is lower only once they have moved. For the states that count it found none more than 0.03 eV lower.", "With r²SCAN, VASP also ran the states that are stable or nearly so in a larger supercell, of 96 atoms whose images lie 13.9 Å apart, but at a charge of 0, a carrier that was held in the first cell didn't stay localised there by our test, which can be too strict. So they all keep the first cell's energies, of which that state's is less sure than usual.", "As the Fermi level rises through the gap, the defect's charge goes from +1 to 0. (+1/0) is shallow: no deeper state of its electron was found, and a hydrogen-like model with a calculated band mass of 0.17 free-electron masses binds it by roughly 0.017 eV. No negative state was found to be stable in the gap (but no starting structure put a second electron into the first one's distortion).", "Counting from the valence-band top, the study from r²SCAN's energies, in the same gap, has (+1/0) at 1.78 eV. That study's energy at a charge of 0 isn't plain r²SCAN's, whose self-interaction tends to spread a carrier. The trapped electron's energy is taken from its orbital, as calculated in the same structure without that carrier. Not all of that study's levels are settled.", "At a charge of +1, it has 4 As at 2.59 Å, where Ga had 4 As at 2.46 Å.", "At a charge of −1 it can rearrange, but the best such structure that was found misses being stable by 0.15 eV where it comes nearest: it has 4 As at 2.64 to 3.20 Å and 1 Al at 3.18 Å, where Ga had 4 As at 2.46 Å, and lies 1.0 Å off the site.", "The defect's own relaxation in HSE06 gained 0.00 eV at +1, 0.00 eV at 0 and 0.02 eV at −1.", "A shallow level's depth isn't the hybrid's own, since the model takes the mass and permittivity that the study in r²SCAN used."], "on DD-RSH-CAM": ["Our DFT code then relaxed the perfect cell and four of the defect's structures in DD-RSH-CAM, on the same lattice. The perfect cell's atoms moved by up to 0.01 Å, which gained 0.01 eV, and the defect's structures were given the same moves beforehand. The valence-band top and the gap of 2.01 eV are DD-RSH-CAM's by our DFT code for the crystal's own cell, whose atoms were relaxed likewise, but on a k-mesh and with its symmetry kept. That narrowed the gap by 0.01 eV. DD-RSH-CAM's share of exact exchange falls from 100% at short range to 10% at long range, which is the inverse of the crystal's electronic permittivity, and is half way between at 0.4 Å.", "At each structure's end our DFT code searched for a lower electronic state, with the net spin free. The atoms were held in that search, so it can miss a state that is lower only once they have moved. For the states that count it found none more than 0.03 eV lower.", "With r²SCAN, VASP also ran the states that are stable or nearly so in a larger supercell, of 96 atoms whose images lie 13.9 Å apart, but at a charge of 0, a carrier that was held in the first cell didn't stay localised there by our test, which can be too strict. So they all keep the first cell's energies, of which that state's is less sure than usual.", "As the Fermi level rises through the gap, the defect's charge goes from +1 to 0, then −1. (+1/0) lies 1.92 eV above the valence-band top and 0.10 eV below the conduction-band bottom. (0/−1) lies 2.00 eV above the valence-band top and 0.01 eV below the conduction-band bottom.", "Counting from the valence-band top, the study from r²SCAN's energies, in HSE06's gap of 1.8 eV, has (+1/0) at 1.78 eV. That puts (+1/0) 0.07 eV below HSE06's conduction-band bottom. That study's energy at a charge of 0 isn't plain r²SCAN's, whose self-interaction tends to spread a carrier. The trapped electron's energy is taken from its orbital, as calculated in the same structure without that carrier. Not all of that study's levels are settled.", "At a charge of +1, it has 4 As at 2.58 Å, where Ga had 4 As at 2.46 Å. At a charge of 0, with one unpaired electron and 45% of the atoms' spin on one Sn and three As, it has 4 As at 2.64 Å, where Ga had 4 As at 2.46 Å. At a charge of −1, it has 4 As at 2.63 to 3.18 Å and 1 Al at 3.19 Å, where Ga had 4 As at 2.46 Å, and lies 1.0 Å off the site.", "The defect's own relaxation in DD-RSH-CAM gained 0.01 eV at +1, 0.00 eV at 0 and 0.02 eV at −1.", "No starting structure put a second electron into the first one's distortion, so a state with two may lie lower than any here, which would deepen its level or add one.", "The charge 0 is stable by only 0.04 eV, which is within this method's error, so it may not be stable at all. The level (0/−1) lies so near the conduction-band bottom that the charge −1 may not be stable."]}, "run_times": ["HSE06 single point, with a search for lower states, in our DFT code (48 atoms): 100 s on 8 vCPUs (AMD EPYC).", "HSE06 relaxation, with a search for lower states, in our DFT code, 5 runs (48 atoms): 65 to 814 s each on 8 vCPUs (AMD EPYC, Intel Xeon).", "HSE06 band edges of the host in our DFT code (4 atoms): 5 s on 16 vCPUs (AMD EPYC).", "HSE06 relaxation of the host's own cell in our DFT code (4 atoms): 9 s on 8 vCPUs (AMD EPYC).", "HSE06 band edges of the host in our DFT code (4 atoms): 15 s on 8 vCPUs (Intel Xeon).", "DD-RSH-CAM single point, with a search for lower states, in our DFT code (48 atoms): 183 s on 8 vCPUs (AMD EPYC).", "DD-RSH-CAM relaxation, with a search for lower states, in our DFT code, 5 runs (48 atoms): 120 to 891 s each on 8 vCPUs (AMD EPYC, Intel Xeon).", "DD-RSH-CAM band edges of the host in our DFT code (4 atoms): 6 s on 16 vCPUs (AMD EPYC).", "DD-RSH-CAM relaxation of the host's own cell in our DFT code (4 atoms): 11 s on 8 vCPUs (AMD EPYC).", "DD-RSH-CAM band edges of the host in our DFT code (4 atoms): 22 s on 8 vCPUs (Intel Xeon).", "HSE06 single point of a reference in our DFT code, 2 runs (2 to 4 atoms): 12 to 23 s each on 8 vCPUs (AMD EPYC).", "r²SCAN single point, with a search for lower states, in our DFT code, 3 runs (48 atoms): 27 to 49 s each on 8 vCPUs (AMD EPYC, Intel Xeon).", "r²SCAN single point of a reference in our DFT code, 2 runs (2 to 4 atoms): 3 to 4 s each on 8 vCPUs (AMD EPYC)."]}